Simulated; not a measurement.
{"formula": "MgAlF5", "space_group": "C2/c", "property": "effective masses", "method": {"name": "r²SCAN without spin–orbit coupling or phonons, as the bare bands' conductivity masses, averaged over each edge's carriers at 300 K", "program": "The DFT code and BoltzTraP2 26.3.1", "known_error": "We have no test on bands as narrow as its holes', whose masses depend strongly on the functional, and whose real carriers often hop as small polarons, while in our tests the electrons' masses of 12 semiconductors were 8% off HSE06's."}, "notes": ["A carrier's mass is the harmonic mean over directions.", "The distance to the next band is the least at one k-point, among the states within 0.1 eV of the edge.", "The remaining notes are on the crystal's structure and ground state.", "The gap of a halide in r²SCAN is typically 25 to 35% too narrow, by our tests."], "values": {"electron_mass_mₑ": 0.55, "electron_masses_by_direction_mₑ": {"along c": 0.54, "along b": 0.54, "normal to the bc plane": 0.58}, "electron_density_of_states_mass_mₑ": 0.55, "effective_density_of_conduction_states_at_300_K_per_cm3": 1e+19, "conduction_bottom_at": "Γ", "distance_to_the_next_conduction_band_eV": 3.67, "hole_mass_mₑ": 4.1, "hole_masses_by_direction_mₑ": {"normal to the bc plane": 2.6, "along b": 3.8, "along c": 12}, "hole_density_of_states_mass_mₑ": 4.4, "effective_density_of_valence_states_at_300_K_per_cm3": 2.3e+20, "valence_top_at": "Γ", "distance_to_the_next_valence_band_eV": 0.08}, "structure": {"cell": {"a": 8.145, "b": 5.945, "c": 7.04, "beta": 115.81}, "sites": [["Mg", "4e", 0, 0.4695, 0.25], ["Al", "4a", 0, 0, 0], ["F", "4e", 0, 0.0863, 0.25], ["F", "8f", 0.0193, 0.296, 0.9636], ["F", "8f", 0.2399, 0.0325, 0.6273]], "relaxed_in": "r²SCAN", "starting_structure": "a calculated one from the Open Quantum Materials Database"}, "ground_state": {"method": "r²SCAN", "program": "dft", "energy_above_hull_meV_per_atom": 38, "magnetic_order": "none"}, "run_times": {"this_property": ["r²SCAN single point with band energies, 5 runs (14 atoms, 60 k-points): from 8 s (bands at 93 k-points) to 13 s (bands at 282 k-points) on 16 vCPUs (AMD EPYC), summing to 52 s.", "BoltzTraP2, band interpolation and Boltzmann transport (14 atoms, 5 bands, 520 irreducible k-points): 8 s on 4 vCPUs (AMD EPYC).", "Together these used 14 vCPU-minutes."]}}